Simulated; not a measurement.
{"formula": "ZrFe4Cu", "space_group": "F-43m", "property": "Bader charges", "method": {"name": "r²SCAN, with Bader's analysis of the density", "program": "our DFT code", "known_error": "In our tests on over 100 crystals, our DFT code's and VASP's mean charges of an element differed by 0.01 e in the median, and by about 0.3 e at most, in perchlorates, where our DFT code's match a calculation with all the electrons."}, "notes": ["A Bader charge is not an oxidation state: in a salt it's usually smaller, and in an alloy it also counts how the atoms share the space.", "Our own script averages the atoms' charges, and gives any maximum of the density on a bond between two like atoms of a non-metal or metalloid to those atoms.", "Electrons between the atoms, as in an electride, count as an atom's unless the density has a maximum there.", "The remaining notes are on the crystal's structure and ground state.", "r²SCAN puts the magnetic metals Cr, Fe and Co too low in energy beside many of their compounds, so one that has been made can seem unstable, most of all where that element is among its competing phases.", "r²SCAN can give a metal moments that are too large, or that the real one lacks, and can choose the wrong order."], "values": {"mean_charges_e": {"Zr": 1.51, "Fe": -0.3, "Cu": -0.3}, "mean_basin_volumes_Å3": {"Zr": 13.6, "Fe": 13.4, "Cu": 14.5}}, "structure": {"cell": {"a": 6.885}, "sites": [["Zr", "4a", 0, 0, 0], ["Fe", "16e", 0.6256, 0.6256, 0.6256], ["Cu", "4c", 0.25, 0.25, 0.25]], "relaxed_in": "r²SCAN", "starting_structure": "a calculated one from the Alexandria database"}, "ground_state": {"method": "r²SCAN", "program": "our DFT code", "energy_above_hull_meV_per_atom": 128, "magnetic_order": "ferrimagnetic"}, "run_times": {"this_property": ["Our DFT code, r²SCAN single point with Bader charges (6 atoms, 10×10×10 k-mesh, spin-polarised): 58 s on 4 vCPUs (AMD EPYC)."]}}